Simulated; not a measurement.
{"material": "amorphous Ti₅₆Nb₄₄ oxide", "nominal_atomic_percent": {"Nb": 13.66, "O": 68.94, "Ti": 17.39}, "how_its_cells_were_made": "The learned potential PET-MAD-S 1.6 cooled 6 melts of about 102 atoms (starting temperature 3300 to 3800 K) at 73 to 84 K/ps, with its pressure corrected to DFT's, to 45% of their starting temperature, and then to 300 K in a few ps. VASP, in r²SCAN+rVV10 without spin, then relaxed each glass's atoms and volume at 0 K. Springs kept the hot anions from pairing. So fast a quench leaves more disorder than a real glass has, and the composition may really crystallise or unmix.", "cells": 6, "density": {"method": "The volume that VASP's r²SCAN+rVV10 gave after the learned potential's quench.", "known_error": "It was 4% from the measured density (root mean square) in 45 oxide glasses and dense films.", "g_per_cm3": 4.15}, "thermal_conductivity": {"method": "Calculated by the harmonic theory of Allen and Feldman, in r²SCAN+rVV10 without spin, by our plane-wave PAW DFT code. That relaxed each cell's atoms again at its volume, to 0.003 eV/Å, and found its force constants by perturbation theory, at 500 eV and Γ. They were interpolated to 4×4×4 wavevectors, with the long-ranged forces of the Born charges. A mode's diffusivity sums its couplings to the others by the heat flux, and we gave that sum's delta function a Gaussian's standard deviation of 1.1 to 1.2 meV, which is four spacings of the lower half of the modes. The modes have Bose–Einstein statistics, and the structure is frozen at every temperature. Anharmonicity, the long free paths of sound waves, any electrons' heat and a film's interfaces are left out.", "known_error": "It usually reads low, and it failed its check on films. For about 55 bulk oxide glasses at room temperature, it gave a median 0.8 of the measured value, and 0.65 to 1.1 for eight in ten. About a quarter of those were measured as diffusivities, which we multiplied by our own heat capacities. For 19 oxide and nitride films the median was 0.8 too, but that range was 0.5 to 1.6, and it predicted the changes between one laboratory's films no better than assuming none. In–Zn and In–Ga–Zn oxides read 0.45 to 0.75, and no oxide of Hf or Zr could be checked. Other temperatures are nearly unchecked, and the cold values can be much lower still, as Si₃N₄'s was at 100 K.", "numerical_tests": "In tests on three to fourteen oxide cells each, other k-points, a higher cutoff or HSE06 moved the value at 300 K by under 2%. Twice the atoms moved Al₂O₃'s by 2%, and SiO₂'s by −1 ± 8%. VASP's force constants, with our own sum, agreed within 3% in two cells.", "cautions": ["Some of these results are doubtful; see the notes after them."], "at_300_k_w_per_m_k": 0.933, "its_standard_error_over_the_cells": 0.03, "by_cell_at_300_k_w_per_m_k": {"1": 0.897, "2": 1.05, "3": 0.849, "4": 0.884, "5": 0.931, "6": 0.991}, "thermal_diffusivity_at_300_k_mm2_per_s": 0.394, "by_temperature_w_per_m_k": {"100 K": 0.449, "150 K": 0.634, "200 K": 0.768, "250 K": 0.864, "300 K": 0.933, "400 K": 1.02, "500 K": 1.07, "600 K": 1.11}, "notes_on_the_results": {"cautions": ["In cells 2, 3 and 5, some interpolated modes away from Γ are imaginary, and are left out."]}}, "minimum_thermal_conductivity": {"method": "Cahill and Pohl's formula, for comparison, with the speeds of sound from Voigt's averages of VASP's r²SCAN+rVV10 elastic constants. For those a learned potential proposed how the ions follow a strain.", "known_error": "For about 75 oxides and nitrides, the value at 300 K was a median 1.0 times the measured one, and 0.7 to 1.6 for eight in ten. Such cells' Young's moduli average about a fifth under the measured ones, so the speeds are probably a tenth low.", "longitudinal_and_transverse_speeds_km_per_s": [5.42, 2.87], "at_300_k_w_per_m_k": 1.0, "at_high_temperature_w_per_m_k": 1.1}, "thermodynamics": {"method": "Our harmonic sums over the same r²SCAN+rVV10 modes of our DFT code, at constant volume.", "known_error": "They weren't checked against measurements. They leave out anharmonicity, expansion, the glass transition and the configurational entropy.", "heat_capacity_j_per_g_k": {"100 K": 0.218, "150 K": 0.342, "200 K": 0.44, "250 K": 0.514, "300 K": 0.569, "400 K": 0.641, "500 K": 0.683, "600 K": 0.709}, "vibrational_entropy_at_300_k_j_per_k_and_mole_of_atoms": 18.2, "zero_point_energy_mev_per_atom": 73.4}, "vibrations": {"method": "Our sums over the same harmonic r²SCAN+rVV10 modes and Allen–Feldman diffusivities of our DFT code, with the cells pooled. A participation ratio is 1 where all atoms share a mode's energy equally.", "known_error": "They weren't checked against measurements. In four cells of various glasses, VASP's wavenumbers agreed within about 5 cm⁻¹ (root mean square). So small a cell describes the lowest band poorly, and overstates a localised mode's participation ratio.", "columns": ["per cent of the modes", "their mean diffusivity in mm²/s", "per cent of the conductivity at 300 K", "their mean participation ratio at Γ", "per cent of the infrared intensity at Γ, by the Born charges of every cell"], "by_wavenumber_per_cm": {"0 to 50": [1.3, 1.166, 5.3, 0.18, 0.0], "50 to 100": [5.6, 0.631, 12.0, 0.33, 0.6], "100 to 150": [7.4, 0.513, 12.7, 0.4, 1.5], "150 to 200": [8.8, 0.44, 12.6, 0.45, 3.0], "200 to 250": [9.3, 0.408, 11.9, 0.46, 5.7], "250 to 300": [8.8, 0.392, 10.4, 0.47, 7.6], "300 to 350": [7.7, 0.349, 7.7, 0.45, 7.7], "350 to 400": [7.2, 0.304, 5.8, 0.4, 8.7], "400 to 450": [6.6, 0.275, 4.5, 0.38, 8.5], "450 to 500": [6.5, 0.274, 4.1, 0.36, 10.0], "500 to 550": [6.2, 0.274, 3.6, 0.35, 10.8], "550 to 600": [5.1, 0.268, 2.6, 0.32, 12.3], "600 to 650": [4.9, 0.253, 2.1, 0.31, 9.2], "650 to 700": [3.5, 0.196, 1.1, 0.23, 5.1], "700 to 750": [1.7, 0.228, 0.5, 0.25, 2.4], "750 to 800": [2.1, 0.361, 0.9, 0.28, 1.7], "800 to 850": [2.4, 0.337, 0.9, 0.26, 1.7], "850 to 900": [2.3, 0.336, 0.7, 0.22, 1.9], "900 to 950": [2.0, 0.286, 0.5, 0.13, 1.3], "950 to 1000": [0.7, 0.153, 0.1, 0.09, 0.2]}}, "dielectric_response": {"method": "Perturbation theory in r²SCAN+rVV10 by our DFT code, on a shifted 2×2×2 mesh, with the ions' part from the harmonic modes at Γ. One soft mode can dominate that part in a cell, so these are medians over every cell.", "known_error": "These weren't themselves checked against measurements. In 356 oxide cells both constants were a median 2% above those of a method in VASP, whose static constant erred by about 25% against measured oxides. That one was 1.6 to 1.8 times too high for five of nine films with much La or Zr, and only 0.4 to 0.6 of the four highest measured constants, those of Nb₂O₅, SrTa₂O₆, LaLuO₃ and a bismuth borate.", "electronic_dielectric_constant": 4.99, "static_dielectric_constant": 25.5, "mean_born_charges_e": {"Nb": 6.34, "O": -2.58, "Ti": 5.3}}, "run_times": ["r²SCAN+rVV10 relaxation, perturbation theory with a field and Allen–Feldman sums in our DFT code, 6 runs (100 to 103 atoms): 581 to 700 s each on 16 vCPUs (AMD EPYC)."]}